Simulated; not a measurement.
{"material": "an amorphous solid of 4.7% H, 51.9% N, 43.4% Si by atoms, at 2.8 g/cm³", "nominal_atomic_percent": {"H": 4.7, "N": 51.9, "Si": 43.4}, "how_its_cells_were_made": "Learned potentials (NEPs) cooled 6 melts of about 102 atoms (starting temperature 4000 K) at 8.8 to 35 K/ps, at the stated density. Of several coolings of each, the amorphous one of lowest energy was annealed by the learned potential PET-MAD. The amorphous ones were 4 from NEP89 and 2 from the NEP fitted to PBEsol. VASP, in r²SCAN+rVV10 without spin, then relaxed each glass's atoms at 0 K. Springs hindered gas molecules from forming while it was hot. The density is an input. So fast a quench leaves far more dangling bonds than a real film has, and the composition may really crystallise or unmix.", "cell": "Number 3 of 6. One cell's values scatter about the glass's.", "atoms_in_the_cell": {"H": 5, "N": 53, "Si": 44}, "structure": {"method": "A learned potential's quench, last relaxed in r²SCAN+rVV10 by our DFT code.", "cubic_cell_side_angstrom": 10.556, "positions_angstrom": {"H": [[7.83, 5.52, 9.92], [10.28, 3.57, 9.79], [10.45, 0.46, 7.85], [10.19, 5.41, 0.05], [7.36, 7.79, 0.08]], "N": [[4.29, 8.49, 4.38], [1.33, 1.71, 4.97], [3.24, 9.2, 6.71], [0.82, 9.71, 1.42], [1.54, 4.24, 1.5], [5.69, 2.91, 9.17], [3.09, 1.41, 7.78], [0.73, 3.1, 7.5], [5.5, 0.12, 6.83], [7.23, 0.75, 4.8], [5.75, 5.61, 8.27], [4.97, 5.48, 5.01], [6.4, 4.65, 1.71], [3.07, 7.05, 8.32], [8.26, 9.68, 7.09], [8.61, 4.25, 7.84], [8.52, 7.81, 5.09], [9.09, 8.16, 2.26], [1.38, 6.0, 3.66], [8.89, 5.86, 3.31], [1.99, 2.04, 9.99], [7.52, 4.21, 5.39], [9.34, 2.1, 5.69], [3.63, 8.83, 1.79], [7.28, 1.92, 7.29], [8.41, 7.02, 7.88], [2.03, 9.94, 3.88], [6.04, 7.93, 6.31], [9.97, 8.09, 10.1], [6.46, 1.86, 1.15], [2.95, 3.7, 4.05], [3.14, 4.24, 8.47], [5.73, 2.76, 3.7], [4.03, 0.94, 4.86], [2.1, 9.57, 9.43], [5.77, 10.4, 2.73], [10.36, 4.35, 5.12], [8.42, 10.16, 1.02], [9.84, 0.46, 3.43], [4.05, 3.43, 0.8], [2.25, 5.36, 6.2], [0.1, 9.56, 5.58], [2.54, 1.44, 2.24], [4.37, 0.68, 10.24], [3.7, 5.84, 2.27], [4.63, 6.49, 0.13], [1.79, 7.13, 0.47], [8.41, 2.96, 3.15], [5.21, 8.68, 8.84], [4.72, 3.32, 6.37], [0.48, 5.72, 8.37], [6.31, 7.58, 3.35], [0.46, 8.37, 7.72]], "Si": [[9.74, 9.92, 2.13], [8.59, 8.45, 0.55], [2.18, 2.76, 8.4], [5.72, 1.05, 3.98], [4.99, 9.06, 7.16], [7.57, 5.57, 8.46], [0.83, 5.79, 5.25], [0.32, 2.85, 5.81], [4.35, 1.44, 6.61], [0.7, 5.77, 0.98], [10.45, 6.73, 2.89], [10.06, 7.21, 8.54], [2.44, 2.81, 0.96], [2.41, 4.91, 2.88], [2.87, 0.61, 9.43], [2.36, 10.14, 2.19], [4.9, 4.06, 8.22], [10.04, 9.78, 7.16], [4.73, 6.96, 9.06], [7.3, 1.88, 9.08], [2.21, 5.62, 7.92], [8.02, 7.35, 3.47], [3.55, 4.57, 5.43], [5.08, 8.83, 2.88], [10.23, 4.15, 8.44], [7.2, 0.42, 6.52], [5.1, 2.26, 0.1], [1.04, 8.66, 0.04], [4.86, 5.02, 1.22], [6.82, 3.16, 2.29], [10.29, 7.91, 4.98], [5.39, 7.21, 4.83], [2.21, 8.56, 7.98], [3.38, 7.17, 1.17], [6.73, 0.12, 1.22], [8.67, 1.55, 4.17], [5.89, 3.94, 4.98], [5.76, 10.2, 9.74], [8.19, 3.14, 6.59], [7.76, 8.05, 6.6], [2.72, 1.98, 3.92], [3.27, 9.65, 5.03], [0.63, 0.18, 4.51], [8.83, 4.38, 4.16]]}}, "density": {"method": "It's an input.", "g_per_cm3": 2.8}, "pressure": {"method": "The static pressure at that density, in r²SCAN+rVV10 by our DFT code.", "known_error": "It was within 1.5 GPa of VASP's in 19 films. It depends on the quench, and isn't a prediction of a deposited film's stress.", "gpa": -7.0}, "thermal_conductivity": {"method": "Calculated by the harmonic theory of Allen and Feldman, in r²SCAN+rVV10 without spin, by our plane-wave PAW DFT code. That relaxed the cell's atoms again at its volume, to 0.003 eV/Å, and found its force constants by perturbation theory, at 500 eV and the k-point (¼, ¼, ¼). They were interpolated to 4×4×4 wavevectors, with the long-ranged forces of the Born charges. A mode's diffusivity sums its couplings to the others by the heat flux, and we gave that sum's delta function a Gaussian's standard deviation of 1.8 meV, which is four spacings of the lower half of the modes. The modes have Bose–Einstein statistics, and the structure is frozen at every temperature. Anharmonicity, the long free paths of sound waves, any electrons' heat and a film's interfaces are left out.", "known_error": "It failed its check, and can read far too low. For 17 films of silicon nitride, silicon and carbon at room temperature, it gave a median 0.7 of the measured value, and 0.4 to 1.0 for eight in ten. It told them apart no better than one constant does. Hydrogenated silicon came out at a third of the measured value, and a bulk diamond-like carbon at under a tenth. Three carbon films read 0.8 to 1.5 at room temperature, and 0.4 to 0.9 at 100 K.", "cautions": ["Some of these results are doubtful; see the notes after them."], "at_300_k_w_per_m_k": 1.27, "along_x_y_and_z_at_300_k_w_per_m_k": [1.34, 1.41, 1.07], "by_temperature_w_per_m_k": {"100 K": 0.473, "150 K": 0.761, "200 K": 0.984, "250 K": 1.15, "300 K": 1.27, "400 K": 1.44, "500 K": 1.54, "600 K": 1.6}, "notes_on_the_results": {"cautions": ["In this cell, halving or doubling the Gaussian changes the value at 100 K by 23%."]}}, "dielectric_response": {"method": "Perturbation theory in r²SCAN+rVV10 by our DFT code, on a shifted 2×2×2 mesh, with the ions' part from the harmonic modes at Γ. One soft mode can dominate that part in a cell.", "known_error": "These weren't checked against measurements, and defect levels in a quenched cell's gap can inflate them. In 16 cells the electronic constant was a median 7% above that of a method in VASP, and the static one 11%.", "electronic_dielectric_constant": 4.53, "static_dielectric_constant": 8.59, "mean_born_charges_e": {"H": -0.42, "N": -2.53, "Si": 3.1}}, "run_times": ["r²SCAN+rVV10 relaxation, perturbation theory with a field and Allen–Feldman sums in our DFT code (102 atoms): 700 s on 16 vCPUs (AMD EPYC)."]}